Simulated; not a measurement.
{"formula": "K4VBr6", "space_group": "R-3c", "property": "orbital make-up of the electronic states", "method": {"name": "r²SCAN+U+rVV10 (U = 1 eV on V), with Löwdin's projections of the states", "program": "our DFT code", "known_error": "In our tests on eleven compounds of Cr to Ni, VASP's U, which acts on other orbitals than our DFT code's, gave the d states 1 to 9 points more of the valence edge, in one made the lowest empty state another band's, and moved the d states' centre up by up to 0.4 eV and the anion's p down by up to 0.6 in the five where those were compared, while another choice of orbitals often changes a share by 10 to 60% of itself."}, "notes": ["Our DFT code projects the states on free atoms' orbitals, made orthogonal by Löwdin's method, and our own script averages over energy, so counts and shares are approximate.", "A shell's centre is the mean energy of the middle 80% of its filled states, over all its element's atoms, and its marks are the means around their 10% and 90% points. Its count includes its share of the bonds, so a formally empty shell has one too.", "Energies are from the valence-band top, and states are counted down to −17 eV. A shell may have gaps between its marks, so its centre is a mean and needn't be a level. Weight in a distant band can pull a mark far out, and the centre too.", "The U lowers the filled states of the shell that it acts on and raises the empty ones, so these figures depend on its size.", "The shares of the highest filled and the lowest empty state are means over any states that are degenerate with them. Those within 0.3 eV can differ, since a flatter band nearby can outweigh that state.", "The rest of the states lies in shells that aren't named, such as most elements' outer s, or in no orbital, as between the atoms. Most metals' empty p shells aren't projected on, so their neighbours' counts and shares take in part of that weight.", "These states are calculated without spin–orbit coupling, which would split Br 4p.", "The remaining notes are on the crystal's structure and ground state.", "In our tests on five chlorides and bromides, the gap in r²SCAN with a U was up to 1.5 eV too narrow.", "r²SCAN+U+rVV10 can choose the wrong magnetic order, or give one to a crystal that really has none."], "caution": "The crystal's structure or ground state is in some doubt; see the notes after the results.", "values": {"filled_shells": {"K 3p": {"electrons_per_atom": 6.0, "centre_eV": -13.22, "lower_mark_eV": -13.3, "upper_mark_eV": -13.1}, "V 3d": {"electrons_per_atom": 3.6, "centre_eV": -0.68, "lower_mark_eV": -3.1, "upper_mark_eV": 0.0}, "Br 4p": {"electrons_per_atom": 5.7, "centre_eV": -2.48, "lower_mark_eV": -3.5, "upper_mark_eV": -1.6}}, "shares_within_0.3_eV_of_the_valence_band_top_percent": {"V 3d": 85, "Br 4p": 14, "the rest": 1}, "shares_within_0.3_eV_of_the_conduction_band_bottom_percent": {"V 3d": 79, "Br 4p": 13, "the rest": 8}, "shares_of_the_highest_filled_state_percent": {"V 3d": 84, "Br 4p": 14, "the rest": 1}, "shares_of_the_lowest_empty_state_percent": {"V 3d": 80, "Br 4p": 11, "the rest": 8}}, "structure": {"cell": {"a": 12.45, "c": 15.421}, "sites": [["K", "6a", 0, 0, 0.25], ["K", "18e", 0.3789, 0, 0.25], ["V", "6b", 0, 0, 0], ["Br", "36f", 0.0325, 0.1902, 0.3997]], "relaxed_in": "r²SCAN+U+rVV10 (U = 1 eV on V)", "starting_structure": "a guess, made by putting other elements into another crystal's structure, and relaxing or resizing it with learned potentials"}, "ground_state": {"method": "r²SCAN+U+rVV10", "program": "our DFT code", "energy_above_hull_meV_per_atom": 0, "magnetic_order": "antiferromagnetic", "kind_of_order_is_decided_in_this_method": false}, "notes_on_the_results": {"notes": ["The highest energy at which K 3p holds most of the states is −12.97 eV, and the next band begins 8.65 eV above that.", "The remaining notes are on the crystal's structure and ground state.", "The magnetic order is undecided, since the lowest states are too close to rank with confidence. The spins lie 7.6 Å or more apart and hardly couple, so they would be paramagnetic at all but the lowest temperatures.", "The gap depends on the order: in r²SCAN+U+rVV10 and on the same k-points, another state, with a net moment of 3.0 μB per formula unit, has a gap that is 0.09 eV narrower."]}, "run_times": {"this_property": ["Our DFT code, r²SCAN+U+rVV10 single point with density of states (22 atoms, 3×3×3 k-mesh, 7×7×7 k-mesh for the density of states, spin-polarised): 2.3 min on 16 vCPUs (Intel Xeon)."]}}